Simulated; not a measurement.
{"formula": "CrZr3Se8", "space_group": "R-3m", "property": "orbital make-up of the electronic states", "method": {"name": "r²SCAN+rVV10, with Löwdin's projections of the states", "program": "our DFT code", "known_error": "In our tests on 61 crystals, our DFT code and VASP agreed within 0.05 eV on a centre and 1 point on a share nine times in ten, but another choice of orbitals often changes a share by 10 to 60% of itself, and typically moves a centre by 0.1 eV, or by 0.3 for an early metal's d and 0.7 for a metal's p."}, "notes": ["Our DFT code projects the states on free atoms' orbitals, made orthogonal by Löwdin's method, and our own script averages over energy, so counts and shares are approximate.", "A shell's centre is the mean energy of the middle 80% of its filled states, over all its element's atoms, and its marks are the means around their 10% and 90% points. Its count includes its share of the bonds, so a formally empty shell has one too.", "Energies are from the Fermi level, and states are counted down to −17 eV. A shell may have gaps between its marks, so its centre is a mean and needn't be a level. Weight in a distant band can pull a mark far out, and the centre too.", "Densities of states are of both spins, and are converged to about 5%, except beside narrow peaks and in dips. Those at the Fermi level are averaged over about 0.1 eV, so beside a steep edge they take in its tail.", "The rest of the states lies in shells that aren't named, such as most elements' outer s, or in no orbital, as between the atoms. Most metals' empty p shells aren't projected on, so their neighbours' counts and shares take in part of that weight.", "These states are calculated without spin–orbit coupling, which would split Se 4p.", "The remaining notes are on the crystal's structure and ground state.", "Without a U, r²SCAN+rVV10 can turn an insulating sulfide or selenide with moments into a metal, as r²SCAN did GaV₄S₈ in our tests, though most such metals had no gap in HSE06 either.", "r²SCAN+rVV10 can give a metal moments that are too large, or that the real one lacks, and can choose the wrong order."], "caution": "The crystal's structure or ground state is in some doubt; see the notes after the results.", "values": {"filled_shells": {"Cr 3d": {"electrons_per_atom": 4.7, "centre_eV": -1.84, "lower_mark_eV": -4.0, "upper_mark_eV": -0.5}, "Zr 4d": {"electrons_per_atom": 2.7, "centre_eV": null, "lower_mark_eV": null, "upper_mark_eV": -1.2}, "Se 4p": {"electrons_per_atom": 4.5, "centre_eV": -2.23, "lower_mark_eV": -3.8, "upper_mark_eV": -0.6}}, "states_at_the_fermi_level_per_eV_per_atom": 0.37, "mean_states_per_eV_per_atom_in_ranges_from_the_fermi_level": {"−1.5 to 0 eV": 0.81, "−0.3 to 0 eV": 0.43, "0 to 0.3 eV": 0.26, "0 to 1.5 eV": 0.14}, "shares_at_the_fermi_level_percent": {"Se 4p": 82, "Cr 3d": 10, "Zr 4d": 6, "the rest": 2}, "states_at_the_fermi_level_per_eV_per_atom_of_its_element": {"Cr 3d": 0.43, "Zr 4d": 0.092, "Se 4p": 0.46}}, "structure": {"cell": {"a": 7.428, "c": 18.787}, "sites": [["Cr", "3a", 0, 0, 0], ["Zr", "9e", 0.5, 0, 0], ["Se", "6c", 0, 0, 0.2478], ["Se", "18h", 0.1599, 0.8401, 0.082]], "relaxed_in": "r²SCAN+rVV10", "starting_structure": "a calculated one from the Alexandria database"}, "ground_state": {"method": "r²SCAN+rVV10", "program": "our DFT code", "energy_above_hull_meV_per_atom": 72, "magnetic_order": "antiferromagnetic", "kind_of_order_is_decided_in_this_method": false}, "notes_on_the_results": {"notes": ["Part of Zr 4d lies far down, among the s bands, which pull its lower mark down to −9.0 eV, and can pull its centre too, which comes out at −2.87 eV, so neither is given as a value.", "Within 1.5 eV of the Fermi level the density of states, per eV and atom and averaged over about 0.1 eV, is highest (1.10) at −0.85 eV. Unaveraged, it is under 0.002, as in a gap or a very light band, from about +0.43 to +0.98 eV.", "The remaining notes are on the crystal's structure and ground state.", "The crystal's relaxation began in space group C2/m with 12 atoms in the primitive cell, and ended within 0.03 Å of the higher symmetry of space group R-3m.", "The magnetic order is undecided, since the lowest states are too close to rank with confidence.", "The ground state's Fermi level lies about 0.5 eV below a gap of about 0.5 eV, with 2 holes between them for every 24 atoms."]}, "run_times": {"this_property": ["Our DFT code, r²SCAN+rVV10 single point with density of states (24 atoms, 108 k-points, 726-point k-mesh for the density of states, spin-polarised): 5.8 min on 16 vCPUs (AMD EPYC)."]}}